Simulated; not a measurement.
{"formula": "Sc4IrPt5", "space_group": "C2/m", "property": "plasma frequency and Fermi velocity", "method": {"name": "r²SCAN", "program": "The DFT code and BoltzTraP2 26.3.1", "known_error": "In our tests on 28 metals, its plasma frequencies missed the measured ones by 13% in the median and were mostly too high, most of all in the magnets Fe and FeSn, at 1.7 and 2.6 times the measured."}, "notes": ["BoltzTraP2 interpolated the bands from 894 irreducible k-points. The sums over the Fermi surface are at 300 K, without spin–orbit coupling. The plasma frequency is Drude's, unscreened. All electrons are taken to have one mean free path λ, which isn't calculated. Correlations that make electrons heavier are left out."], "structure": {"cell": {"a": 13.197, "b": 4.708, "c": 5.574, "beta": 102.75}, "sites": [["Sc", "4i", 0.1888, 0, 0.3141], ["Sc", "4i", 0.4094, 0, 0.1644], ["Ir", "2a", 0, 0, 0], ["Pt", "2c", 0, 0, 0.5], ["Pt", "4i", 0.2028, 0, 0.8346], ["Pt", "4i", 0.3876, 0, 0.6465]], "relaxed_in": "r²SCAN", "starting_structure": "a calculated one from the Alexandria database"}, "values": {"plasma_frequency_eV": 4.0, "rms_fermi_velocity_1e5_m_per_s": 5.39, "resistivity_times_mean_free_path_1e-16_ohm_m2": 17.6, "lowest_plasma_frequency_eV": 3.32, "highest_plasma_frequency_eV": 4.49, "resistivity_times_mean_free_path_along_best_axis_1e-16_ohm_m2": 14.4, "resistivity_times_mean_free_path_along_worst_axis_1e-16_ohm_m2": 23.2}, "ground_state": {"method": "r²SCAN", "program": "dft", "energy_above_hull_meV_per_atom": 80, "magnetic_order": "none"}, "notes_on_the_results": {"notes": ["The plasma frequency is 4.49 eV along b, 4.11 at 4° from the normal to the ab plane and 3.32 at 4° from a, with a root mean square of 4.00. On their own k-mesh, these sums have 0.36 states per eV and atom at the Fermi level.", "The resistivity times λ is 14.4 × 10⁻¹⁶ Ω m² along b, 17.1 at 4° from the normal to the ab plane and 23.2 at 4° from a, with a harmonic mean of 17.6."]}, "run_times": {"this_property": ["r²SCAN single point with band energies, 5 runs (10 atoms, 280 k-points): from 10 s (bands at 119 k-points) to 22 s (bands at 894 k-points) on 16 vCPUs (AMD EPYC), summing to 85 s.", "BoltzTraP2, band interpolation and Boltzmann transport, 3 runs (10 atoms, 5 bands): from 3 s (119 irreducible k-points) to 6 s (894 irreducible k-points) on 4 vCPUs (Intel Xeon), summing to 13 s.", "Together these used 24 vCPU-minutes."]}}